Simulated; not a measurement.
{"formula": "C13H9ClN2O2S", "space_group": "P-1", "property": "band gap", "method": {"name": "HSE06, without phonons or spin–orbit coupling, but for the values that name the coupling", "program": "dft", "known_error": ""}, "notes": ["HSE06's band edges were sought on its k-mesh, at points where the ground state's bands lie at or near their edges, and where its own levels pointed to a narrower gap. So a place that symmetry doesn't fix is usually taken from those bands, and is only rough.", "Coordinates of k are in the reciprocal axes of the conventional cell."], "structure": {"cell": {"a": 7.173, "b": 7.594, "c": 11.052, "alpha": 95.17, "beta": 99.03, "gamma": 96.93}, "sites": [["C", "2i", -0.0015, 0.371, 0.1503], ["C", "2i", 0.0417, 0.2133, 0.9581], ["C", "2i", 0.0725, 0.7419, 0.9566], ["C", "2i", 0.1914, 0.4427, 0.1729], ["C", "2i", 0.2324, 0.2863, 0.9824], ["C", "2i", 0.2562, 0.1312, 0.3894], ["C", "2i", 0.3091, 0.4006, 0.0883], ["C", "2i", 0.3362, 0.2172, 0.5045], ["C", "2i", 0.349, 0.7421, 0.5469], ["C", "2i", 0.3789, 0.1099, 0.3046], ["C", "2i", 0.4273, 0.8275, 0.6639], ["C", "2i", 0.4323, 0.6282, 0.3347], ["C", "2i", 0.4705, 0.7192, 0.4623], ["H", "2i", 0.0157, 0.8747, 0.1253], ["H", "2i", 0.094, 0.5952, 0.785], ["H", "2i", 0.1055, 0.0816, 0.3659], ["H", "2i", 0.1517, 0.5721, 0.336], ["H", "2i", 0.1981, 0.6935, 0.5245], ["H", "2i", 0.323, 0.2541, 0.9162], ["H", "2i", 0.3232, 0.0452, 0.2123], ["H", "2i", 0.3358, 0.8465, 0.7316], ["H", "2i", 0.4579, 0.4548, 0.1055], ["O", "2i", 0.0923, 0.3953, 0.6043], ["O", "2i", 0.1554, 0.115, 0.685], ["N", "2i", 0.2553, 0.5527, 0.2848], ["N", "2i", 0.4197, 0.3752, 0.722], ["S", "2i", 0.2279, 0.2714, 0.6329], ["Cl", "2i", 0.3127, 0.8287, 0.9852]], "relaxed_in": "r²SCAN+rVV10", "starting_structure": "a measured one from the Crystallography Open Database"}, "values": {"band_gap_eV": 3.27, "gap_type": "indirect", "valence_top_at": "zone-boundary point k = (0, 0.5, 0)", "conduction_bottom_at": "Γ", "least_direct_gap_eV": 3.42, "least_direct_gap_at": "near k = (0.33, 0.29, −0.25)", "band_gap_with_spin_orbit_eV": 3.27}, "ground_state": {"method": "r²SCAN+rVV10", "program": "dft", "energy_above_hull_meV_per_atom": 291, "band_gap_eV": 2.59, "magnetic_order": "none"}, "notes_on_the_results": {"notes": ["Spin–orbit coupling doesn't change the gap in r²SCAN on this structure, and so is taken not to change HSE06's.", "The remaining notes are on the crystal's structure and ground state.", "Its volume ends 6% smaller than in the measured structure from which it began. The calculation leaves out thermal and zero-point expansion."]}, "run_times": {"this_property": ["HSE06 single point with band energies (56 atoms, 18 k-points, bands at 7 k-points): 40 s on 32 vCPUs (Intel Xeon).", "r²SCAN single point, 2 runs (56 atoms): 10 s (18 k-points) and 39 s (72 k-points) on 16 vCPUs (Intel Xeon).", "r²SCAN single point with band energies, 2 runs (56 atoms, 18 k-points): 24 s (bands at 52 k-points) and 30 s (bands at 54 k-points) on 16 vCPUs (Intel Xeon).", "r²SCAN+SOC single point with band energies (56 atoms, 18 k-points, with a search for the band edges over many further k-points): 46 s on 16 vCPUs (Intel Xeon).", "Together these used 61 vCPU-minutes.", "Of these, the runs added for a study of the band edges with spin–orbit coupling (methods run: r²SCAN, r²SCAN+SOC) used 40 vCPU-minutes.", "A calculation may also rest on runs that weren't added for it."]}}